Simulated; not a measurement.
{"formula": "KAu(NO3)4", "space_group": "P2_1/c", "property": "lattice thermal conductivity", "of": {"temperature_K": 600}, "method": {"name": "the phonons' Boltzmann equation with three-phonon, four-phonon and isotope scattering, and wave-like tunnelling between branches, on forces from r²SCAN", "program": "The DFT code, phono3py 4.13 and FourPhonon 1.3, with our own scripts for the force constants", "known_error": "In our tests near 300 K, some in PBEsol, crystals that were too anharmonic for this method or had imaginary modes came out at 0.3 to 4 times the measured value."}, "notes": ["The crystal is taken as perfectly ordered, and any mixing of its elements on one kind of site, as in a solid solution, would usually lower the conductivity, and greatly if their masses differ widely.", "An element's sites are numbered in the order in which the structure lists them.", "Wavevectors q are in the reciprocal axes of the conventional cell.", "The values leave out spin–orbit coupling.", "The remaining notes are on the crystal's structure and ground state.", "In our tests on compounds of Rh, Ir, Pd, Pt or Au with oxygen or a halogen, the gap in r²SCAN was typically 30 to 50% narrower than HSE06's, which may itself be too wide."], "caution": "Some of these results are doubtful; see the notes after them.", "structure": {"cell": {"a": 8.496, "b": 7.068, "c": 10.087, "beta": 120.51}, "sites": [["K", "2a", 0, 0, 0], ["Au", "2d", 0.5, 0, 0.5], ["N", "4e", 0.198, 0.246, 0.336], ["N", "4e", 0.3329, 0.6078, 0.1723], ["O", "4e", 0.0669, 0.1898, 0.7213], ["O", "4e", 0.2331, 0.706, 0.1975], ["O", "4e", 0.2546, 0.2051, 0.9685], ["O", "4e", 0.2851, 0.1064, 0.309], ["O", "4e", 0.3282, 0.6508, 0.0401], ["O", "4e", 0.4304, 0.0199, 0.7519]], "relaxed_in": "r²SCAN", "starting_structure": "a calculated one from the Materials Project"}, "values": {"conductivity_W_per_m_K": null}, "ground_state": {"method": "r²SCAN", "program": "dft", "energy_above_hull_meV_per_atom": 0, "magnetic_order": "none"}, "notes_on_the_results": {"notes": ["The conductivity isn't settled, since at 600 K the calculated widths of its phonons are on average 60.3% of their frequencies, counting none as over 100%, and we trust this perturbation theory only up to 8%. Without four-phonon scattering, whose calculated rates are unsure once they are so high, the mean width would be 15.0%. The fitted force constants give no imaginary phonon.", "The solution itself came to 2.31 W/(m K), as a mean over directions. That and the figures below may be far off, and count as no values. In our tests, crystals that were too anharmonic mostly came out at 0.4 to 0.9 times their measured conductivities, but CuI at 4 times. The force constants were fitted to the forces in 70 randomly displaced supercells, with Born charges found by perturbation theory with r²SCAN.", "By direction, the solution came to 1.61 W/(m K) along a, 1.79 along b and 2.96 along c, and its principal values are 1.60, 1.79 and 3.53. The lowest lies 2° from a.", "The heat capacity is 2.36 MJ/(m³ K). In displacements as large as classical thermal motion's, the cubic forces are 19% of the harmonic ones. The strongest bonds set that figure, which says little of a loosely held atom. Over all the modes, most of which carry little heat, the phonons' widths are on average 60.3% of their frequencies, and would be 15.0% without four-phonon scattering. Four-phonon collisions make 74% of the scattering of those that carry the heat.", "Half of the heat is carried by phonons below 22 cm⁻¹, and nine tenths below 198, in a spectrum that reaches 1612 and whose widest gap runs from 375 to 697. Half is carried by free paths of over 0.29 nm, in modes that hold 0.65% of the heat capacity. Half is carried by phonons that are faster than 1.2 km/s, and half by those that live longer than 0.23 ps. These medians follow whichever modes still carry the heat, so more scattering can raise them. Those figures are of the mean over directions. In the worst one, half of the heat is carried by modes that hold 0.67% of the heat capacity, and the carriers' velocities have a median component that way of 0.92 km/s, and their lifetimes a median of 0.20 ps. In the best, those are 0.23%, 1.1 km/s and 0.28 ps.", "By frequency, in steps of 50 cm⁻¹ from zero, the shares of the heat are 76, 5, 2, 10, 1, 0, 0 and 2%, with 4% above 400. By branch, counted from the lowest at each wavevector, the first 6 carry 19, 26, 18, 4, 4 and 2%, and the other 102 together 27%.", "These are the 8 modes with the largest shares of the heat on this mesh of 125 wavevectors, each with its number of equivalent wavevectors, its frequency, speed and lifetime, and their joint share: branch 3 at q = (0, 0, 1/5), ×2, 19 cm⁻¹, 2.4 km/s, 0.87 ps, 7.3%; branch 2 at q = (1/5, 0, −1/5), ×2, 12 cm⁻¹, 1.2 km/s, 1.9 ps, 4.0%; branch 2 at q = (0, 0, 1/5), ×2, 11 cm⁻¹, 1.6 km/s, 1.0 ps, 3.9%; branch 1 at q = (0, 1/5, 0), ×2, 9 cm⁻¹, 1.2 km/s, 1.1 ps, 3.4%; branch 3 at q = (1/5, 0, −1/5), ×2, 21 cm⁻¹, 2.1 km/s, 0.37 ps, 2.5%; branch 1 at q = (1/5, 0, 0), ×2, 12 cm⁻¹, 1.4 km/s, 0.73 ps, 2.4%; branch 2 at q = (1/5, 1/5, −1/5), ×4, 14 cm⁻¹, 0.96 km/s, 0.85 ps, 2.4%; branch 1 at q = (0, 1/5, 1/5), ×4, 13 cm⁻¹, 1.2 km/s, 0.47 ps, 2.2%. The modes nearest Γ also stand for the longer waves that the mesh misses, so their shares, and those of the lowest frequencies, depend on the mesh. The four-phonon rates are sampled at random, so the lifetime and share of a mode that is scattered mostly that way can be far off.", "It would be 4% higher without four-phonon scattering, the same with one isotope of each element, and the same by relaxation times. Tunnelling between modes gives 99% of it, or 2.3 W/(m K), which is left out of the shares of the heat above. In grains of 100 nm, whose walls scatter every phonon, it is 2.31 W/(m K), or 100% as much. That includes 2.3 W/(m K) of tunnelling, which was calculated again with the walls' scattering added to the modes' widths. Of the heat in those grains, tunnelling aside, half is carried below 22 cm⁻¹ and nine tenths below 198, and the lowest three branches carry 63%. With tunnelling, the conductivity within such a grain is 1.61 W/(m K) along a, 1.79 along b and 2.96 along c. Tunnelling isn't calculated again for the mean values without four-phonon scattering and with one isotope of each element, but is held at 2.3 W/(m K).", "By the fitted force constants, the lowest optical mode at Γ is 34 cm⁻¹, with 38% of its kinetic energy on Au, 36% on O and 19% on K; and the lowest mode of the waves that double the cell, at q = (1/2, 0, 0), is 17 cm⁻¹, with 53% of its kinetic energy on O (16% on O1 and 13% on O2), 34% on K and 13% on N. Under 40 cm⁻¹ the fit can be off by tens of cm⁻¹, and can hide a weak instability. A mode can be low because its atoms are heavy, so these shares needn't show which atom is held most loosely.", "At 600 K its phonons are strongly damped. Heat then also shifts their frequencies, which is left out, and can change the value by a third or more. The widths and the four-phonon share may be too high, and the conductivity too low, since the crystal has stiff bonds, with phonons up to 1612 cm⁻¹, and where such bonds swing, as in a molecular ion, this method can overstate four-phonon scattering.", "In its harmonic spectrum, by frozen waves, a mode at Γ or on the zone's boundary is too soft, beside the calculation's noise, to be sure of its frequency or that it's real."]}, "run_times": {"this_property": ["Drawing of randomly displaced supercells: 5 s on 4 vCPUs (Intel Xeon).", "r²SCAN single point, 74 runs: from 8 s (108 atoms, 2 k-points) to 58 s (180 atoms, 6 k-points) on 16 vCPUs, summing to 27 min.", "r²SCAN DFPT permittivity and Born charges with their ground state (36 atoms, 36 k-points, further k-points of its own for the field's response): 41 s on 16 vCPUs (AMD EPYC).", "phono3py and FourPhonon, phonon Boltzmann transport with three-phonon scattering and randomly sampled four-phonon processes, after a fit of force constants to given forces (36 atoms, 125 three-phonon q-points): 15 min on 16 vCPUs (AMD EPYC).", "Together these used 11 vCPU-hours."]}}